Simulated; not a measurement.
{"formula": "YAs3O9", "space_group": "Cc", "property": "second-order optical susceptibility", "method": {"name": "r²SCAN perturbation theory to third order, for the electrons at low frequency with the ions held", "program": "The DFT code, with our own scripts for the figures over directions", "known_error": "In our tests on 17 crystals with gaps over 1.5 eV in r²SCAN, a main entry was typically 15% from the one measured with infrared light and at worst 3 times it, in NaNO₂, and small entries were far rougher."}, "notes": ["The response has local fields but no excitons, and keeps r²SCAN's own gap, which is about 4.2 eV on its k-mesh, though a mesh can miss the band edges.", "d is half of χ⁽²⁾, in Voigt's notation with x along a, y along b and z normal to both. Symmetry, and Kleinman's at low frequency, gives the entries that aren't listed, and all change sign in the inverted crystal.", "A powder's d is Kurtz and Perry's root mean square over orientations, which ignores phase matching. The largest d is a size, without its sign.", "Miller's ratio is the powder's d over the cube of the mean linear susceptibility.", "The remaining notes are on the crystal's structure and ground state.", "The gap in r²SCAN is typically 20 to 30% too narrow, by our tests."], "structure": {"cell": {"a": 14.724, "b": 6.96, "c": 10.48, "beta": 128.08}, "sites": [["Y", "4a", 0, 0.2298, 0], ["As", "4a", 0.1464, 0.4187, 0.8317], ["As", "4a", 0.2606, 0.0714, 0.7826], ["As", "4a", 0.3542, 0.3905, 0.6691], ["O", "4a", 0.0558, 0.3177, 0.8525], ["O", "4a", 0.0982, 0.4853, 0.1577], ["O", "4a", 0.1304, 0.0138, 0.6216], ["O", "4a", 0.2212, 0.4001, 0.4761], ["O", "4a", 0.2581, 0.2569, 0.8939], ["O", "4a", 0.3413, 0.1626, 0.7252], ["O", "4a", 0.3435, 0.0946, 0.4151], ["O", "4a", 0.3607, 0.4456, 0.287], ["O", "4a", 0.463, 0.3802, 0.6642]], "relaxed_in": "r²SCAN", "starting_structure": "a guess, made by putting other elements into another crystal's structure, and relaxing or resizing it with learned potentials"}, "values": {"powder_d_pm_per_V": 1.13, "largest_d_with_pump_and_harmonic_polarised_alike_pm_per_V": 1.89, "light_polarised_for_that_d": "at θ = 57° from z and φ = 103° from x", "d_pm_per_V": {"d32": 1.62, "d11": 0.79, "d33": -0.61, "d13": -0.56, "d12": -0.38, "d31": -0.24}, "refractive_indices_for_light_polarised": {"at θ = 22° from z and φ = 0° from x": 1.647, "along b": 1.665, "at θ = 68° from z and φ = 180° from x": 1.681}, "miller_ratio_pm_per_V": 0.204}, "ground_state": {"method": "r²SCAN", "program": "dft", "energy_above_hull_meV_per_atom": 46, "magnetic_order": "none"}, "run_times": {"this_property": ["r²SCAN DFPT Raman tensors and χ⁽²⁾ with their ground state (26 atoms, 18 k-points, further k-points of its own for the field's response): 2.4 min on 16 vCPUs (Intel Xeon)."]}}